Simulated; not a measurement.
{"material": "amorphous SiO₂/largely crystalline HfO₂ with an oxide layer of 75% Sm and 25% Al", "family": "dipole layers between amorphous silica and largely crystalline hafnia", "design": {"dopant": "Sm", "codopant": "Al", "share": 25}, "added_cations_1e14_per_cm2": {"Al": 1.81, "Sm": 5.44}, "method": "Learned potentials made this structure. NEP89 quenched the two films, and PET-MAD relaxed them, and then, with every mass set to 25 u, melted the middle of the stack at 5000 K, held it at 3200 K for 4.5 ps, cooled it to 1400 K in 9 ps and then to 100 K, and relaxed it. r²SCAN in our DFT code at 500 eV (PAW, Γ point, dipole correction) then relaxed it for up to 12 steps, towards 0.12 eV/Å. Atoms tagged 0 stayed where the potentials put them, and those tagged 2 moved as one body. The undoped stacks' and crystalline oxides' values were calculated beforehand in our DFT code, with the same PAW files. A threshold shift is the vacuum step of a blank, which is the same stack with a layer of HfO₂, less this stack's. The learned potential is poor for open 4f shells, so it melted Y in place of Sm, and only the DFT relaxation tells the two apart. There Sm is trivalent, with its 4f electrons held in the core, so their levels are left out of the gap.", "check_against_measurements": "This method missed its check: for six elements, differences between mean shifts were 0.32 V off, where 0.25 was allowed and predicting no change gives 0.44. That supports a large change's direction, and not its size. The other quantities are unchecked. Measured with Al alone, in other stacks: +40 mV for each 10¹⁴/cm² (Suarez-Segovia et al., IEEE Electron Device Letters), and +0.12 V for 0.56 nm of its oxide (Zheng et al., IEEE Transactions on Electron Devices, 2022). No measured shift was compared for Sm.", "limits": "There is no silicon channel, gate metal or fixed charge, and the layer was put at the interface by hand. The potentials have no explicit long-range electrostatics. PET-MAD's energies favour large dipoles more than r²SCAN's do, so it probably exaggerates differences between layers. The slab's free faces can set its gap. The melt's height is fixed by an assumed volume for each oxide, which the added thickness mostly repeats.", "note": "This is one small glass. Its step scatters from glass to glass by 0.6 to 1.2 V, depending on the layer, so only the mean of many is a prediction. A state's shares are as our DFT code divides it among the atoms, and another division would give other shares.", "caution": "Some of these results are doubtful; see the notes after them.", "zero_of_the_shifts": "The blank only adds HfO₂ to HfO₂, which should shift nothing, yet its vacuum step lies 0.26 ± 0.05 V from that of the stack with no layer, for an unknown cause. So the zero of these shifts is unsure by about that much, and those from the blank were mostly more negative than the measured ones.", "threshold_shift_of_all_cells_V": {"mean": -0.41, "standard_error": 0.08, "cells": 128, "mean_from_the_stack_with_no_layer": -0.145}, "r2SCAN": {"vacuum_step_hafnia_less_silica_eV": -1.287, "slab_gap_eV": 4.573, "highest_filled_state_shares": {"O": 0.95, "Si": 0.0, "Hf": 0.05, "Al": 0.0, "Sm": 0.0}, "lowest_empty_state_shares": {"O": 0.4, "Si": 0.0, "Hf": 0.56, "Al": 0.0, "Sm": 0.04}, "threshold_shift_V": -0.008, "largest_force_left_eV_per_angstrom": 0.332, "dopants": {"Al": {"effective_coordination_number": 4.43, "oxygen_bond_angstrom": 1.821, "share_of_its_oxygens_on_Si": 0.11, "share_of_its_oxygens_on_Hf": 0.89}, "Sm": {"effective_coordination_number": 4.77, "oxygen_bond_angstrom": 2.303, "share_of_its_oxygens_on_Si": 0.62, "share_of_its_oxygens_on_Hf": 0.62}}, "Si_O_Si_bridges": 38, "oxygens_on_one_Si": 20, "O_O_bonds": 0}, "structure_from_the_learned_potentials": {"cell_angstrom": [10.5, 10.5, 29.0], "elements": "O O Si O O O O Si O O O Si O O O Si O Si Si O O O O O O O Si O Si Si O O O Si O O Si O Si O Si O O O O Si O O Si O Si O O O O Si O O Si O O Si Si O O Si Si O Si Si O O O O Hf O O O O O O O O O Hf Hf O Hf Hf O O Hf O Hf O O O Hf O Hf Hf O O O O O O Hf Hf O O O Hf Hf O O Hf O Hf O O Hf O O O Hf O O O O Hf Hf O Hf O O O Hf O O O O Hf Hf O Al Sm O Sm Al O Sm O O Sm O Sm O O O O O O Sm", "tags": "10001001100001100100101100100110101011111001100111110011100001001111001122121112221222121112211211212121222122111212121122221221111222112111212111111111111111111111", "positions_angstrom": [[6.41, 8.981, 9.82], [10.329, 9.98, 5.397], [3.38, 1.358, 6.1], [6.757, 5.049, 8.294], [0.889, 9.568, 9.8], [6.169, 8.656, 5.597], [4.841, 9.188, 7.779], [2.389, 10.405, 15.718], [3.079, 6.845, 13.157], [3.032, 5.545, 5.172], [8.821, 7.913, 5.473], [7.364, 7.682, 6.14], [7.902, 3.769, 6.325], [8.218, 7.374, 10.507], [4.08, 9.616, 10.285], [0.332, 0.782, 6.215], [10.494, 8.426, 7.505], [4.345, 2.054, 9.023], [10.331, 9.633, 8.594], [9.469, 2.91, 8.321], [7.892, 5.58, 12.457], [4.723, 3.605, 8.921], [1.326, 7.938, 11.633], [5.59, 0.953, 9.084], [10.488, 4.592, 6.617], [1.016, 7.548, 5.206], [10.188, 3.519, 9.678], [3.54, 8.05, 5.834], [9.413, 3.357, 6.76], [1.454, 7.015, 12.957], [0.17, 2.427, 10.747], [0.295, 0.471, 7.819], [3.509, 1.729, 10.38], [10.304, 8.426, 5.875], [0.968, 7.785, 14.298], [1.853, 0.997, 5.78], [1.082, 9.545, 11.382], [3.436, 3.432, 15.859], [0.244, 4.932, 14.436], [5.267, 3.179, 13.936], [3.772, 0.429, 11.321], [9.912, 2.078, 5.893], [6.963, 6.157, 5.837], [6.513, 4.045, 10.767], [0.849, 4.555, 9.095], [3.625, 4.202, 5.938], [1.872, 6.428, 7.337], [1.195, 9.544, 18.477], [7.786, 8.334, 9.268], [8.808, 8.004, 13.157], [5.722, 4.747, 9.53], [2.368, 10.397, 11.923], [3.558, 1.579, 7.707], [3.666, 2.724, 5.248], [1.981, 1.109, 16.779], [5.26, 9.871, 9.154], [2.666, 8.827, 16.375], [4.324, 0.111, 5.633], [2.386, 6.914, 5.854], [5.187, 4.408, 6.305], [7.48, 7.823, 7.74], [7.836, 7.2, 12.139], [4.714, 9.126, 6.178], [2.556, 3.998, 7.161], [10.366, 10.148, 12.245], [7.922, 4.214, 11.56], [4.882, 3.94, 15.298], [5.01, 0.537, 12.3], [6.7, 4.818, 6.682], [1.29, 4.928, 7.573], [4.922, 6.036, 10.049], [8.83, 9.571, 9.155], [6.392, 5.72, 23.764], [1.142, 8.474, 22.003], [6.299, 3.381, 18.313], [1.134, 5.747, 21.812], [3.9, 0.311, 15.277], [4.907, 5.595, 15.191], [6.338, 2.02, 19.974], [4.646, 8.476, 21.992], [4.644, 0.501, 21.807], [6.392, 0.47, 23.759], [10.011, 1.801, 19.33], [2.89, 5.722, 23.758], [9.895, 9.594, 22.301], [8.14, 1.757, 23.396], [2.866, 4.582, 20.203], [8.141, 7.006, 23.394], [1.505, 2.997, 16.215], [2.821, 1.687, 19.672], [7.938, 2.041, 17.979], [4.642, 1.759, 23.39], [4.641, 3.225, 22.001], [4.633, 0.832, 19.665], [4.812, 7.604, 19.076], [9.892, 8.159, 23.828], [1.226, 10.437, 14.599], [8.053, 0.777, 19.711], [6.39, 8.162, 23.815], [4.435, 5.716, 19.631], [4.642, 7.011, 23.385], [6.306, 7.638, 12.409], [6.39, 2.911, 23.825], [6.562, 0.745, 15.704], [1.138, 3.222, 22.0], [9.889, 5.717, 23.764], [8.148, 8.471, 22.003], [1.149, 0.656, 19.715], [9.887, 4.341, 22.294], [9.888, 2.909, 23.821], [4.735, 9.91, 17.901], [8.226, 4.542, 17.99], [8.357, 5.716, 19.68], [2.888, 4.342, 22.294], [9.736, 9.885, 20.175], [2.895, 8.161, 23.815], [3.021, 8.622, 18.446], [9.895, 0.469, 23.773], [6.431, 8.569, 18.339], [6.284, 3.709, 16.205], [2.889, 2.91, 23.821], [2.895, 9.594, 22.29], [8.147, 0.495, 21.816], [4.643, 5.746, 21.808], [10.178, 6.595, 18.931], [1.14, 1.758, 23.393], [2.896, 0.47, 23.757], [6.421, 4.81, 20.053], [3.095, 9.703, 20.154], [6.386, 9.922, 20.115], [8.526, 0.734, 16.287], [6.392, 4.343, 22.295], [8.138, 3.218, 22.001], [1.139, 7.008, 23.392], [9.873, 4.421, 20.209], [0.759, 3.883, 17.945], [8.139, 5.746, 21.812], [1.106, 5.255, 19.417], [9.933, 2.222, 16.49], [2.496, 6.664, 18.618], [1.137, 0.499, 21.812], [9.286, 5.258, 14.991], [6.398, 9.594, 22.29], [10.016, 9.288, 14.188], [4.99, 1.876, 17.842], [5.016, 0.669, 16.564], [10.164, 1.879, 12.759], [0.658, 5.597, 12.973], [4.505, 7.52, 11.452], [9.53, 3.052, 18.053], [6.876, 7.502, 16.761], [6.458, 1.53, 13.532], [8.135, 2.871, 12.485], [7.947, 10.046, 18.038], [3.011, 6.708, 15.408], [7.818, 7.575, 19.353], [9.724, 8.615, 18.325], [4.824, 4.734, 18.059], [8.802, 0.638, 14.217], [9.527, 9.434, 16.146], [0.574, 3.29, 14.295], [9.089, 4.43, 10.466], [1.428, 5.254, 15.545], [7.32, 5.657, 15.786]]}, "structure_after_r2SCAN": {"cell_angstrom": [10.5, 10.5, 29.0], "elements": "O O Si O O O O Si O O O Si O O O Si O Si Si O O O O O O O Si O Si Si O O O Si O O Si O Si O Si O O O O Si O O Si O Si O O O O Si O O Si O O Si Si O O Si Si O Si Si O O O O Hf O O O O O O O O O Hf Hf O Hf Hf O O Hf O Hf O O O Hf O Hf Hf O O O O O O Hf Hf O O O Hf Hf O O Hf O Hf O O Hf O O O Hf O O O O Hf Hf O Hf O O O Hf O O O O Hf Hf O Al Sm O Sm Al O Sm O O Sm O Sm O O O O O O Sm", "tags": "10001001100001100100101100100110101011111001100111110011100001001111001122121112221222121112211211212121222122111212121122221221111222112111212111111111111111111111", "positions_angstrom": [[6.389, 9.017, 9.831], [10.329, 9.98, 5.397], [3.38, 1.358, 6.1], [6.757, 5.049, 8.294], [0.916, 9.416, 9.748], [6.169, 8.656, 5.597], [4.841, 9.188, 7.779], [2.382, 10.488, 15.458], [3.117, 6.863, 13.433], [3.032, 5.545, 5.172], [8.821, 7.913, 5.473], [7.364, 7.682, 6.14], [7.902, 3.769, 6.325], [8.186, 7.391, 10.496], [3.94, 9.618, 10.163], [0.332, 0.782, 6.215], [10.494, 8.426, 7.505], [4.351, 2.062, 9.013], [10.331, 9.633, 8.594], [9.469, 2.91, 8.321], [7.81, 5.556, 12.416], [4.723, 3.605, 8.921], [1.649, 7.956, 11.689], [5.586, 0.952, 9.088], [10.488, 4.592, 6.617], [1.016, 7.548, 5.206], [10.217, 3.528, 9.65], [3.54, 8.05, 5.834], [9.413, 3.357, 6.76], [1.558, 7.07, 13.084], [0.253, 2.399, 10.633], [0.295, 0.471, 7.819], [3.524, 1.767, 10.375], [10.304, 8.426, 5.875], [0.808, 7.858, 14.244], [1.853, 0.997, 5.78], [1.104, 9.46, 11.325], [3.499, 3.789, 15.612], [0.295, 4.954, 14.3], [5.198, 2.982, 13.67], [3.684, 0.404, 11.237], [9.912, 2.078, 5.893], [6.963, 6.157, 5.837], [6.571, 3.969, 10.709], [0.865, 4.573, 9.087], [3.625, 4.202, 5.938], [1.872, 6.428, 7.337], [1.22, 9.756, 18.252], [7.759, 8.364, 9.257], [8.663, 7.873, 13.25], [5.739, 4.726, 9.532], [2.211, 10.555, 11.808], [3.558, 1.579, 7.707], [3.666, 2.724, 5.248], [2.05, 1.224, 16.531], [5.218, 9.875, 9.155], [2.65, 8.979, 16.17], [4.324, 0.111, 5.633], [2.386, 6.914, 5.854], [5.187, 4.408, 6.305], [7.48, 7.823, 7.74], [7.767, 7.181, 12.085], [4.714, 9.126, 6.178], [2.556, 3.998, 7.161], [10.28, 9.927, 12.095], [7.966, 4.18, 11.513], [5.002, 3.939, 14.92], [4.931, 0.279, 12.189], [6.7, 4.818, 6.682], [1.29, 4.928, 7.573], [4.961, 6.006, 10.088], [8.825, 9.588, 9.16], [6.405, 5.897, 23.497], [1.155, 8.651, 21.736], [6.327, 3.572, 17.942], [1.146, 5.924, 21.545], [3.878, 0.43, 14.996], [5.098, 5.546, 14.557], [6.329, 2.208, 19.658], [4.659, 8.653, 21.725], [4.657, 0.678, 21.54], [6.405, 0.647, 23.492], [9.972, 1.952, 19.098], [2.902, 5.899, 23.491], [9.908, 9.771, 22.034], [8.153, 1.934, 23.13], [2.926, 4.787, 19.926], [8.154, 7.183, 23.127], [1.545, 3.086, 16.059], [2.822, 1.89, 19.401], [7.925, 2.161, 17.68], [4.655, 1.936, 23.123], [4.654, 3.402, 21.734], [4.625, 1.021, 19.392], [4.783, 7.794, 18.834], [9.905, 8.336, 23.562], [1.164, 10.549, 14.38], [8.017, 0.944, 19.455], [6.403, 8.338, 23.549], [4.501, 5.896, 19.351], [4.654, 7.188, 23.118], [6.27, 7.62, 12.446], [6.402, 3.088, 23.558], [6.556, 0.801, 15.515], [1.151, 3.399, 21.734], [9.902, 5.894, 23.497], [8.161, 8.648, 21.736], [1.15, 0.852, 19.473], [9.9, 4.518, 22.027], [9.901, 3.086, 23.554], [4.704, 10.104, 17.656], [8.29, 4.578, 17.842], [8.373, 5.823, 19.422], [2.901, 4.519, 22.027], [9.741, 10.059, 19.939], [2.908, 8.338, 23.548], [3.004, 8.813, 18.177], [9.908, 0.646, 23.506], [6.401, 8.731, 18.019], [6.384, 3.846, 15.854], [2.902, 3.087, 23.554], [2.908, 9.771, 22.023], [8.16, 0.672, 21.549], [4.656, 5.923, 21.541], [10.179, 6.695, 18.756], [1.153, 1.935, 23.126], [2.909, 0.647, 23.491], [6.387, 4.957, 19.757], [3.094, 9.897, 19.903], [6.376, 10.089, 19.856], [8.51, 0.853, 16.08], [6.405, 4.52, 22.028], [8.151, 3.395, 21.734], [1.152, 7.185, 23.126], [9.915, 4.557, 19.983], [0.798, 3.961, 17.773], [8.152, 5.922, 21.545], [1.127, 5.386, 19.185], [9.996, 2.305, 16.271], [2.496, 6.796, 18.214], [1.15, 0.676, 21.545], [9.313, 5.174, 14.777], [6.411, 9.771, 22.023], [9.932, 9.276, 14.064], [4.969, 2.084, 17.521], [4.972, 0.815, 16.293], [10.375, 1.792, 12.695], [0.749, 5.673, 12.889], [4.357, 7.491, 11.534], [9.536, 3.173, 17.8], [6.648, 7.72, 16.365], [6.536, 1.366, 13.26], [8.242, 2.865, 12.415], [7.914, 10.187, 17.803], [3.314, 6.302, 15.759], [7.749, 7.64, 18.973], [9.749, 8.732, 18.096], [4.886, 5.09, 17.638], [8.786, 0.639, 14.024], [9.503, 9.554, 15.978], [0.743, 3.348, 14.144], [9.154, 4.462, 10.462], [1.348, 5.317, 15.501], [7.272, 6.039, 14.997]]}, "notes_on_the_results": {"known_limit": "Where our DFT code holds a lanthanide's 4f shell in the core, it uses pslibrary's PAW files with an added f projector. That projector was set by agreement with VASP, so a repeat in VASP isn't wholly independent. "}, "run_times": ["melt and quench of 2 cells with the learned potential PET-MAD, 64 runs (164 atoms): 2,030 to 4,439 s each on 4 vCPUs (AMD EPYC, Intel Xeon).", "r²SCAN relaxation in our DFT code, 128 runs (164 atoms): 111 to 1,265 s each on 16 vCPUs (AMD EPYC, Intel Xeon).", "HSE06 single point in our DFT code, 4 runs (164 atoms): 467 to 897 s each on 16 vCPUs (AMD EPYC, Intel Xeon)."]}